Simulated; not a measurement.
{"formula": "Gd3MnGaS7", "space_group": "P6_3", "property": "infrared spectrum", "method": {"name": "r²SCAN, from the harmonic vibrations at Γ and the Born charges, with those charges from Berry phases, and with the electronic permittivity in HSE06", "program": "dft", "known_error": "In our tests of r²SCAN on 200 measured infrared and Raman lines of 41 crystals, half of the frequencies were within 1.6% and nine in ten within 7%, soft ones worst, but no intensity was compared with a measurement; none of those tests was on a magnet."}, "notes": ["By symmetry, the optical modes are 12E2, seen in Raman spectra alone; 11A + 11E1, seen in both Raman and infrared spectra; and 12B, seen in neither.", "Only a few kinds of bond are examined in naming a mode's motion, so it may also stretch others.", "The magnetic order has less symmetry than the atoms, and the modes are averaged over its domains, so any splitting that it causes is left out.", "The lines are at their harmonic, transverse frequencies. Stability away from Γ wasn't calculated. Intensities are areas, averaged over directions and for a mole of the formula as it's written. A relative one has the largest as 100, and is null where symmetry forbids the line. Brackets give the direction of the field that is absorbed. Only the main shares of the kinetic energy are given.", "The remaining notes are on the crystal's structure and ground state.", "r²SCAN can choose the wrong magnetic order, or give one to a crystal that really has none."], "caution": "Some of these results are doubtful; see the notes after them.", "structure": {"cell": {"a": 9.771, "c": 6.157}, "sites": [["Gd", "6c", 0.1519, 0.3787, 0], ["Mn", "2a", 0, 0, 0.3163], ["Ga", "2b", "1/3", "2/3", 0.4237], ["S", "2b", "1/3", "2/3", 0.7886], ["S", "6c", 0.0917, 0.5718, 0.2677], ["S", "6c", 0.1022, 0.2407, 0.5816]], "relaxed_in": "r²SCAN", "starting_structure": "a calculated one from the Materials Project"}, "values": {"infrared_active_lines": 22, "strongest_line_cm-1": 204, "its_intensity_km_per_mol": 1062, "total_intensity_km_per_mol": 5590, "highest_polar_longitudinal_frequency_cm-1": 397, "lines": [{"frequency_cm-1": 48, "symmetry": "A (∥ c)", "relative_intensity": 0, "raman_active": true, "kinetic_energy": "Gd 88%"}, {"frequency_cm-1": 70, "symmetry": "B", "relative_intensity": null, "raman_active": false, "kinetic_energy": "Gd 94%"}, {"frequency_cm-1": 72, "symmetry": "E2", "relative_intensity": null, "raman_active": true, "kinetic_energy": "Gd 88%"}, {"frequency_cm-1": 76, "symmetry": "E1 (⊥ c)", "relative_intensity": 0, "raman_active": true, "kinetic_energy": "Gd 93%"}, {"frequency_cm-1": 82, "symmetry": "E2", "relative_intensity": null, "raman_active": true, "kinetic_energy": "Gd 79%"}, {"frequency_cm-1": 83, "symmetry": "B", "relative_intensity": null, "raman_active": false, "kinetic_energy": "Gd 70%, Ga 16%"}, {"frequency_cm-1": 85, "symmetry": "E1 (⊥ c)", "relative_intensity": 1, "raman_active": true, "kinetic_energy": "Gd 75%, Mn 15%"}, {"frequency_cm-1": 91, "symmetry": "E2", "relative_intensity": null, "raman_active": true, "kinetic_energy": "Gd 77%"}, {"frequency_cm-1": 92, "symmetry": "A (∥ c)", "relative_intensity": 1, "raman_active": true, "kinetic_energy": "Mn 62%, S 22%"}, {"frequency_cm-1": 111, "symmetry": "E1 (⊥ c)", "relative_intensity": 9, "raman_active": true, "kinetic_energy": "Ga 50%, S 28%"}, {"frequency_cm-1": 115, "symmetry": "E2", "relative_intensity": null, "raman_active": true, "kinetic_energy": "Ga 48%, S 26%"}, {"frequency_cm-1": 126, "symmetry": "B", "relative_intensity": null, "raman_active": false, "kinetic_energy": "Gd 93%"}, {"frequency_cm-1": 130, "symmetry": "E2", "relative_intensity": null, "raman_active": true, "kinetic_energy": "Mn 65%, Gd 17%"}, {"frequency_cm-1": 137, "symmetry": "E1 (⊥ c)", "relative_intensity": 29, "raman_active": true, "kinetic_energy": "Gd 38%, S 33%, Mn 28%"}, {"frequency_cm-1": 143, "symmetry": "A (∥ c)", "relative_intensity": 3, "raman_active": true, "kinetic_energy": "Gd 35%, Ga 31%, S 29%"}, {"frequency_cm-1": 150, "symmetry": "A (∥ c)", "relative_intensity": 31, "raman_active": true, "kinetic_energy": "Gd 68%, S 19%"}, {"frequency_cm-1": 162, "symmetry": "B", "relative_intensity": null, "raman_active": false, "kinetic_energy": "Ga 32%, Mn 30%, S 25%"}, {"frequency_cm-1": 175, "symmetry": "A (∥ c)", "relative_intensity": 51, "raman_active": true, "kinetic_energy": "S 65%, Gd 19%"}, {"frequency_cm-1": 176, "symmetry": "B", "relative_intensity": null, "raman_active": false, "kinetic_energy": "S 77%"}, {"frequency_cm-1": 184, "symmetry": "E1 (⊥ c)", "relative_intensity": 81, "raman_active": true, "kinetic_energy": "S 90%"}, {"frequency_cm-1": 184, "symmetry": "B", "relative_intensity": null, "raman_active": false, "kinetic_energy": "S 38%, Mn 31%, Gd 20%"}, {"frequency_cm-1": 193, "symmetry": "A (∥ c)", "relative_intensity": 31, "raman_active": true, "kinetic_energy": "S 82%"}, {"frequency_cm-1": 195, "symmetry": "E2", "relative_intensity": null, "raman_active": true, "kinetic_energy": "S 88%"}, {"frequency_cm-1": 204, "symmetry": "E1 (⊥ c)", "relative_intensity": 100, "raman_active": true, "kinetic_energy": "S 75%, Mn 16%"}, {"frequency_cm-1": 204, "symmetry": "E2", "relative_intensity": null, "raman_active": true, "kinetic_energy": "S 90%"}, {"frequency_cm-1": 212, "symmetry": "A (∥ c)", "relative_intensity": 7, "raman_active": true, "kinetic_energy": "S 89%"}, {"frequency_cm-1": 225, "symmetry": "E1 (⊥ c)", "relative_intensity": 59, "raman_active": true, "kinetic_energy": "S 86%"}, {"frequency_cm-1": 228, "symmetry": "E2", "relative_intensity": null, "raman_active": true, "kinetic_energy": "S 94%"}, {"frequency_cm-1": 232, "symmetry": "B", "relative_intensity": null, "raman_active": false, "kinetic_energy": "S 97%"}, {"frequency_cm-1": 236, "symmetry": "E2", "relative_intensity": null, "raman_active": true, "kinetic_energy": "S 93%"}, {"frequency_cm-1": 236, "symmetry": "E1 (⊥ c)", "relative_intensity": 0, "raman_active": true, "kinetic_energy": "S 94%"}, {"frequency_cm-1": 238, "symmetry": "A (∥ c)", "relative_intensity": 30, "raman_active": true, "kinetic_energy": "S 80%, Ga 18%"}, {"frequency_cm-1": 253, "symmetry": "E1 (⊥ c)", "relative_intensity": 34, "raman_active": true, "kinetic_energy": "S 89%"}, {"frequency_cm-1": 253, "symmetry": "B", "relative_intensity": null, "raman_active": false, "kinetic_energy": "S 87%"}, {"frequency_cm-1": 254, "symmetry": "E2", "relative_intensity": null, "raman_active": true, "kinetic_energy": "S 94%"}, {"frequency_cm-1": 271, "symmetry": "B", "relative_intensity": null, "raman_active": false, "kinetic_energy": "S 84%"}, {"frequency_cm-1": 274, "symmetry": "E2", "relative_intensity": null, "raman_active": true, "kinetic_energy": "S 98%"}, {"frequency_cm-1": 282, "symmetry": "A (∥ c)", "relative_intensity": 6, "raman_active": true, "kinetic_energy": "S 96%"}, {"frequency_cm-1": 287, "symmetry": "B", "relative_intensity": null, "raman_active": false, "kinetic_energy": "S 95%"}, {"frequency_cm-1": 291, "symmetry": "E1 (⊥ c)", "relative_intensity": 0, "raman_active": true, "kinetic_energy": "S 89%"}, {"frequency_cm-1": 346, "symmetry": "E1 (⊥ c)", "relative_intensity": 29, "raman_active": true, "kinetic_energy": "S 78%, Ga 22%", "motion": "stretches Ga–S"}, {"frequency_cm-1": 349, "symmetry": "A (∥ c)", "relative_intensity": 2, "raman_active": true, "kinetic_energy": "S 99%", "motion": "stretches Ga–S"}, {"frequency_cm-1": 352, "symmetry": "B", "relative_intensity": null, "raman_active": false, "kinetic_energy": "S 98%", "motion": "stretches Ga–S"}, {"frequency_cm-1": 355, "symmetry": "E2", "relative_intensity": null, "raman_active": true, "kinetic_energy": "S 74%, Ga 25%", "motion": "stretches Ga–S"}, {"frequency_cm-1": 382, "symmetry": "A (∥ c)", "relative_intensity": 21, "raman_active": true, "kinetic_energy": "S 78%, Ga 22%", "motion": "stretches Ga–S"}, {"frequency_cm-1": 383, "symmetry": "B", "relative_intensity": null, "raman_active": false, "kinetic_energy": "S 77%, Ga 23%", "motion": "stretches Ga–S"}]}, "ground_state": {"method": "r²SCAN", "program": "dft", "energy_above_hull_meV_per_atom": 1, "magnetic_order": "antiferromagnetic"}, "notes_on_the_results": {"notes": ["Those differ slightly, which adds to the error of any difference between the runs, and can by itself fail a check.", "The field's k-mesh was a little too coarse. So HSE06's response is corrected by half of the change that PBEsol+U shows from that mesh to a converged one, since HSE06's electronic permittivity changed by about that share in our tests. Uncorrected, the mean electronic permittivity is 6.42. In our tests HSE06's electronic permittivity was 5% below the measured one in MnO, and 7 to 25% below PBEsol+U's in four oxides.", "The second strongest line, at 184 cm⁻¹, is 81% as strong as the strongest, so a small error could make them change places.", "The Born charges, as means over directions and each element's atoms, are 4.13 for Gd, 2.28 for Mn, 2.66 for Ga and −2.47 for S. A line's dipole needn't follow from the mean Born charges, since their principal values run from 3.41 to 5.09 for Gd, from 1.96 to 2.93 for Mn and from −3.01 to −1.91 for S.", "The remaining notes are on the crystal's structure and ground state.", "Without a U, the gap in r²SCAN of a compound with moments on an open d shell can be several times too narrow."]}, "run_times": {"this_property": ["r²SCAN finite-difference Γ-point phonons with their ground state (48 atoms, 18 k-points, spin-polarised): 1.8 h on 16 vCPUs (Intel Xeon).", "r²SCAN single point with Berry-phase polarisation, 73 runs (48 atoms, 30 k-points, spin-polarised): 68 s to 5.6 min each on 16 vCPUs, summing to 3.6 h.", "HSE06 single point (48 atoms, 6 k-points, spin-polarised): 2.7 min on 16 vCPUs (Intel Xeon).", "HSE06 DFPT permittivity and Born charges with their ground state (48 atoms, 6 k-points, spin-polarised): 97 min on 32 vCPUs (AMD EPYC).", "PBEsol+U single point, 2 runs (48 atoms, spin-polarised): 21 s (12 k-points) and 58 s (40 k-points) on 16 vCPUs.", "PBEsol+U single point with band energies, 3 runs (48 atoms, 40 k-points, spin-polarised): from 66 s (bands at 9 k-points) to 3.0 min (bands at 35 k-points) on 16 vCPUs, summing to 7.1 min.", "PBEsol+U DFPT permittivity and Born charges with their ground state (48 atoms, 6 k-points, spin-polarised): 30 min on 16 vCPUs (Intel Xeon).", "PBEsol+U DFPT permittivity and Born charges with their ground state (48 atoms, 30 k-points, further k-points of its own for the field's response, spin-polarised): 6.2 min on 16 vCPUs (Intel Xeon).", "Together these used 149 vCPU-hours."]}}